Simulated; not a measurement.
{"formula": "Na2ThBr6", "space_group": "Pnnm", "property": "effective masses", "method": {"name": "r²SCAN+rVV10 without spin–orbit coupling or phonons, as the bare bands' conductivity masses, averaged over each edge's carriers at 300 K", "program": "The DFT code and BoltzTraP2 26.3.1"}, "notes": ["A carrier's mass is the harmonic mean over directions.", "The distance to the next band is the least at one k-point, among the states within 0.1 eV of the edge.", "A density-of-states mass gives the effective density of states at 300 K, and can lie under the conductivity mass where a band isn't parabolic.", "Values are capped at 50 mₑ. A heavier mass is only rough, and the interpolation's noise can make it far too light.", "In reality an actinide's 5f bands are much changed by spin–orbit coupling and by correlation, which are left out, so the figures for any edge that is made of them are only a rough guide.", "Coordinates of k are in the reciprocal axes of the conventional cell.", "The remaining notes are on the crystal's structure and ground state.", "The gap of a halide in r²SCAN+rVV10 is typically 25 to 35% too narrow, by our tests.", "With spin–orbit coupling a gap in r²SCAN+rVV10 is usually too narrow, so it needn't be nearer the real one than the gap without."], "caution": "Some of these results are doubtful; see the notes after them.", "structure": {"cell": {"a": 6.503, "b": 7.337, "c": 12.426}, "sites": [["Na", "4e", 0, 0, 0.1732], ["Th", "2c", 0, 0.5, 0], ["Br", "4g", 0.2453, 0.1791, 0], ["Br", "8h", 0.2476, 0.6686, 0.1607]], "relaxed_in": "r²SCAN+rVV10", "starting_structure": "a calculated one from the Alexandria database"}, "values": {"electron_mass_mₑ": "over 50", "electron_masses_by_direction_mₑ": {"along a": 41, "along b": "over 50", "along c": "over 50"}, "electron_density_of_states_mass_mₑ": 26, "effective_density_of_conduction_states_at_300_K_per_cm3": 3.4e+21, "conduction_bottom_at": "zone-boundary point k = (0.5, 0.5, 0.5)", "distance_to_the_next_conduction_band_eV": 0.0, "hole_mass_mₑ": 4.5, "hole_masses_by_direction_mₑ": {"along c": 2.5, "along b": 7.2, "along a": 7.7}, "hole_density_of_states_mass_mₑ": 5.4, "effective_density_of_valence_states_at_300_K_per_cm3": 3.2e+20, "valence_top_at": "near k = (0.2, 0, 0)", "distance_to_the_next_valence_band_eV": 0.0}, "ground_state": {"method": "r²SCAN+rVV10", "program": "dft", "energy_above_hull_meV_per_atom": 22, "magnetic_order": "none"}, "notes_on_the_results": {"notes": ["Electrons, whose edge lies at the zone-boundary point k = (0.5, 0.5, 0.5): 40.7 mₑ along a, 310 along b and 2200 along c, with a harmonic mean of 110. Their density-of-states mass, with all bands and valleys, is 26.4 mₑ. Two bands meet at the edge, to within 5 meV.", "HSE06 puts the conduction bottom at zone-boundary point k = (0, 0.5, 0.5), so the electrons' masses may differ from these."], "on_the_method": {"known_error": "We have no test on bands as narrow as its electrons' and holes', whose masses depend strongly on the functional, and whose real carriers often hop as small polarons."}}, "run_times": {"this_property": ["r²SCAN+rVV10 single point with band energies, 5 runs (18 atoms, 18 k-points): from 10 s (bands at 27 k-points) to 35 s (bands at 320 k-points) on 16 vCPUs, summing to 1.8 min.", "r²SCAN+rVV10 single point with band energies (18 atoms, 18 k-points, bands at 2 k-points): 13 s on 4 vCPUs (Intel Xeon).", "BoltzTraP2, band interpolation and Boltzmann transport (18 atoms, 26 bands, 251 irreducible k-points): 5 s on 4 vCPUs (AMD EPYC).", "Together these used 30 vCPU-minutes."]}}